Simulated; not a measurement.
{"formula": "La12Fe6Ga", "space_group": "Im-3", "property": "magnetic moments under pressure", "method": {"name": "r²SCAN, from cells of slightly less and more volume with the shape and atoms relaxed, at 0 K", "program": "dft", "known_error": "In our tests of r²SCAN on three strongly magnetic metals, the net moment's fall with pressure was within 12% of the measured one in two of them, but three times too small in YFe₂, and in 29 crystals whose d ln m/d ln V was 1 or more, another meta-GGA found no magnetic order in half, and typically differed by a factor of two in the rest."}, "notes": ["The remaining notes are on the crystal's structure and ground state.", "r²SCAN puts the magnetic metals Cr, Fe and Co too low in energy beside many of their compounds, so one that has been made can seem unstable, most of all where that element is among its competing phases.", "r²SCAN can give a metal moments that are too large, or that the real one lacks, and can choose the wrong order."], "caution": "The crystal's structure or ground state is in some doubt; see the notes after the results.", "values": {"log_moment_slope_with_log_volume": 0.74, "hydrostatic_bulk_modulus_GPa": 35.3}, "structure": {"cell": {"a": 10.246}, "sites": [["La", "24g", 0, 0.1939, 0.2965], ["Fe", "12e", 0.109, 0, 0.5], ["Ga", "2a", 0, 0, 0]], "relaxed_in": "r²SCAN", "starting_structure": "a guess, made by putting other elements into a known structure and scaling its cell"}, "ground_state": {"method": "r²SCAN", "program": "dft", "energy_above_hull_meV_per_atom": 169, "magnetic_order": "antiferromagnetic"}, "notes_on_the_results": {"notes": ["With 2% less and more volume (steps of 0.02 in ln V), and the shape and atoms relaxed, in the same magnetic order, the pressure changes by +0.73 and −0.68 GPa, which is a bulk modulus of 35.3 GPa.", "The integral of the spin density's size, which is 1.13 μB per atom, changes by −1.48% when squeezed and by +1.50% when stretched, so d ln m/d ln V is 0.74.", "The remaining notes are on the crystal's structure and ground state.", "A non-collinear magnetic order, of which none was calculated, is likely to be lower.", "In its magnetic order, a distortion strains the crystal by up to 1.8% and shifts atoms by up to 0.10 Å, which is averaged out in the structure that is given."]}, "run_times": {"this_property": ["r²SCAN relaxation in a fixed cell, 8 runs (38 atoms, 96 k-points, spin-polarised): from 84 s (2 steps) to 6.5 min (4 steps) on 16 vCPUs, summing to 34 min."]}}